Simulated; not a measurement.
{"material": "amorphous Si₄₀Al₃₆La₂₄ oxide", "nominal_atomic_percent": {"Al": 13.33, "La": 8.89, "O": 62.96, "Si": 14.81}, "how_its_cells_were_made": "The learned potential PET-MAD-S 1.6 cooled 6 melts of about 99 atoms (starting temperature 3600 to 4300 K) at 79 to 95 K/ps, with its pressure corrected to DFT's, to 45% of their starting temperature, and then to 300 K in a few ps. VASP, in r²SCAN+rVV10 without spin, then relaxed each glass's atoms and volume at 0 K. Springs kept the hot anions from pairing. So fast a quench leaves more disorder than a real glass has, and the composition may really crystallise or unmix.", "cell": "Number 6 of 6. One cell's values scatter about the glass's.", "atoms_in_the_cell": {"Al": 13, "La": 9, "O": 61, "Si": 14}, "structure": {"method": "A learned potential's quench, last relaxed in r²SCAN+rVV10 by our DFT code.", "cubic_cell_side_angstrom": 10.923, "positions_angstrom": {"Al": [[9.0, 7.56, 10.51], [1.14, 3.66, 10.1], [5.97, 8.9, 10.11], [7.53, 1.05, 2.39], [0.83, 4.09, 1.68], [0.46, 0.72, 9.97], [8.93, 4.43, 0.32], [1.07, 6.55, 9.85], [6.76, 1.6, 7.53], [4.78, 8.95, 3.51], [8.21, 4.23, 7.25], [6.63, 3.05, 4.8], [5.12, 10.8, 0.77]], "La": [[6.23, 6.61, 5.52], [3.94, 1.25, 3.92], [3.57, 0.83, 8.75], [6.28, 5.73, 9.78], [0.78, 3.63, 6.96], [10.74, 7.46, 2.34], [8.44, 9.19, 7.49], [1.96, 8.65, 6.07], [2.96, 5.63, 3.99]], "O": [[5.23, 10.46, 9.88], [4.91, 10.14, 4.89], [9.03, 1.87, 2.1], [6.6, 6.53, 1.05], [1.08, 4.98, 9.0], [9.75, 0.96, 9.59], [7.3, 2.89, 6.43], [9.71, 3.28, 4.17], [9.01, 4.81, 2.03], [1.13, 5.55, 2.53], [10.78, 9.35, 7.11], [9.85, 8.82, 9.43], [6.56, 1.79, 3.63], [6.99, 5.43, 7.52], [4.64, 10.37, 2.42], [7.38, 8.07, 9.52], [8.57, 5.82, 10.21], [4.26, 5.39, 6.24], [8.83, 7.4, 6.07], [2.27, 3.81, 0.54], [8.65, 8.17, 1.33], [0.65, 9.1, 3.89], [2.41, 6.59, 0.01], [3.69, 9.74, 7.29], [4.51, 5.16, 0.96], [3.41, 0.58, 0.44], [0.73, 0.16, 0.64], [1.27, 10.36, 9.06], [7.89, 10.32, 2.67], [1.28, 7.77, 8.61], [4.72, 2.92, 10.85], [10.61, 0.7, 3.92], [10.7, 7.0, 0.07], [2.01, 0.05, 5.19], [6.25, 2.07, 9.12], [3.76, 3.2, 2.55], [6.42, 1.22, 0.88], [2.5, 9.08, 0.79], [6.16, 8.78, 6.75], [9.66, 4.94, 6.51], [8.95, 3.19, 8.45], [4.18, 7.5, 1.88], [5.5, 0.55, 7.0], [7.35, 3.61, 0.05], [10.65, 1.71, 7.11], [0.7, 2.65, 2.57], [2.49, 3.73, 5.36], [2.08, 0.05, 2.72], [1.41, 2.11, 9.4], [3.76, 7.84, 4.53], [4.95, 3.04, 5.31], [5.26, 5.7, 3.43], [7.46, 4.55, 4.35], [6.44, 8.23, 3.25], [9.61, 6.0, 4.1], [4.6, 7.79, 10.22], [3.52, 3.02, 7.62], [0.66, 6.56, 5.69], [10.67, 3.91, 0.24], [6.35, 9.37, 0.84], [8.23, 0.68, 7.58]], "Si": [[0.34, 9.09, 8.64], [3.4, 7.76, 0.42], [8.9, 4.6, 3.6], [1.01, 10.68, 3.96], [3.83, 3.7, 1.06], [5.33, 6.24, 1.93], [6.29, 2.43, 10.68], [9.44, 1.64, 8.17], [7.36, 8.94, 2.05], [2.19, 10.66, 1.12], [9.98, 6.34, 5.69], [10.24, 2.07, 3.14], [5.08, 9.96, 6.49], [3.88, 3.81, 6.27]]}}, "density": {"method": "The volume that VASP's r²SCAN+rVV10 gave after the learned potential's quench.", "known_error": "It was 4% from the measured density (root mean square) in 45 oxide glasses and dense films.", "g_per_cm3": 3.78}, "thermal_conductivity": {"method": "Calculated by the harmonic theory of Allen and Feldman, in r²SCAN+rVV10 without spin, by our plane-wave PAW DFT code. That relaxed the cell's atoms again at its volume, to 0.003 eV/Å, and found its force constants by perturbation theory, at 500 eV and Γ. They were interpolated to 4×4×4 wavevectors, with the long-ranged forces of the Born charges. A mode's diffusivity sums its couplings to the others by the heat flux, and we gave that sum's delta function a Gaussian's standard deviation of 1.4 meV, which is four spacings of the lower half of the modes. The modes have Bose–Einstein statistics, and the structure is frozen at every temperature. Anharmonicity, the long free paths of sound waves, any electrons' heat and a film's interfaces are left out.", "known_error": "It usually reads low, and it failed its check on films. For about 55 bulk oxide glasses at room temperature, it gave a median 0.8 of the measured value, and 0.65 to 1.1 for eight in ten. About a quarter of those were measured as diffusivities, which we multiplied by our own heat capacities. For 19 oxide and nitride films the median was 0.8 too, but that range was 0.5 to 1.6, and it predicted the changes between one laboratory's films no better than assuming none. In–Zn and In–Ga–Zn oxides read 0.45 to 0.75, and no oxide of Hf or Zr could be checked. Other temperatures are nearly unchecked, and the cold values can be much lower still, as Si₃N₄'s was at 100 K.", "at_300_k_w_per_m_k": 0.77, "along_x_y_and_z_at_300_k_w_per_m_k": [0.793, 0.856, 0.659], "by_temperature_w_per_m_k": {"100 K": 0.378, "150 K": 0.529, "200 K": 0.636, "250 K": 0.713, "300 K": 0.77, "400 K": 0.844, "500 K": 0.889, "600 K": 0.918}}, "dielectric_response": {"method": "Perturbation theory in r²SCAN+rVV10 by our DFT code, on a shifted 2×2×2 mesh, with the ions' part from the harmonic modes at Γ. One soft mode can dominate that part in a cell.", "known_error": "These weren't themselves checked against measurements. In 356 oxide cells both constants were a median 2% above those of a method in VASP, whose static constant erred by about 25% against measured oxides. That one was 1.6 to 1.8 times too high for five of nine films with much La or Zr, and only 0.4 to 0.6 of the four highest measured constants, those of Nb₂O₅, SrTa₂O₆, LaLuO₃ and a bismuth borate.", "electronic_dielectric_constant": 2.92, "static_dielectric_constant": 10.3, "mean_born_charges_e": {"Al": 2.74, "La": 3.96, "O": -1.89, "Si": 3.17}}, "run_times": ["r²SCAN+rVV10 relaxation, perturbation theory with a field and Allen–Feldman sums in our DFT code (97 atoms): 497 s on 16 vCPUs (AMD EPYC)."]}